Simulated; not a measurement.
{"formula": "Y4Bi2TeSe", "space_group": "P2/m", "property": "optical response and colour of a metal", "method": {"name": "r²SCAN+rVV10", "program": "dft", "known_error": "In our tests on 21 metals, its reflectance near 633 nm missed the measured one by 4 percentage points in the median, but by 19 to 28 in copper, TiN and AuAl₂, and in an earlier test by 38 in VN."}, "notes": ["The spectrum is that of independent particles, without local fields or spin–orbit coupling. The free electrons' damping isn't calculated, but taken as 0.1 eV. The transitions between bands are smeared by 0.1 eV, and their lifetimes, which would smooth peaks and dips, are left out.", "A reflectance is a flat surface's at normal incidence, and the colour is that of its mirror reflection in daylight. They and ε are means over polarisations. The film is free-standing and has that mean ε, and the sunlight is AM1.5G. The sphere is far smaller than the wavelength, and a value for a range is a mean over photon energy.", "The lowest plasmon is taken as the first energy at which ε₁ rises through zero with an ε₂ under 2, or under 5 if that zero is sharp. The strongest peak of energy loss can lie far higher. Over 8 eV ε₁ often grazes zero, so the plasmon can be many eV wide, and another zero could have counted. Its energy hasn't been tested against measurement."], "values": {"unscreened_plasma_energy_of_free_electrons_eV": 3.86, "polarisation_of_plasmon_and_onset": "none, as they are those of the mean ε", "lowest_plasmon_eV": 15.5, "interband_onset_eV": null, "reflectance_percent": {"450 nm": 36, "550 nm": 31, "633 nm": 30, "650 nm": 29}, "permittivity_at_633_nm": {"ε1": 6.7, "ε2": 6.7}, "interband_ε2": {"0.5 eV": 15, "0.75 eV": 6.2, "1 eV": 3.6, "1.25 eV": 4.3, "1.5 eV": 4.5, "2 eV": 6.6, "3 eV": 10, "5 eV": 8.9}, "colour_CIELAB": {"L*": 63, "a*": 1, "b*": -6, "C*": 6}, "sunlight_absorbed_by_an_opaque_piece_percent": 60, "daylight_through_a_10_nm_film_percent": 47, "width_of_hyperbolic_range_eV": 0.0, "absorption_of_a_small_sphere_in_water_um2_per_um3": {"400 to 700 nm": 12, "700 to 1350 nm": 14}, "mean_interband_ε2_from_800_to_2500_nm": 5.6}, "structure": {"cell": {"a": 7.47, "b": 4.333, "c": 7.519, "beta": 109.47}, "sites": [["Y", "2m", 0.2549, 0, 0.7429], ["Y", "2n", 0.2613, 0.5, 0.2628], ["Bi", "1a", 0, 0, 0], ["Bi", "1f", 0, 0.5, 0.5], ["Te", "1e", 0.5, 0.5, 0], ["Se", "1g", 0.5, 0, 0.5]], "relaxed_in": "r²SCAN+rVV10", "starting_structure": "a calculated one from the Alexandria database"}, "ground_state": {"method": "r²SCAN+rVV10", "program": "dft", "energy_above_hull_meV_per_atom": 46, "magnetic_order": "none"}, "notes_on_the_results": {"notes": ["The mean ε₁ first rises through zero at 1.26 eV, but with an ε₂ of 5.1 that is too damped to count as a plasmon. The lowest zero that is sharp, or has little loss, is the plasmon at 15.50 eV.", "Up to 8 eV, the mean ε₂ of the transitions between bands has a local peak of 10 at 3.0 eV. It is already over 1 at 0.3 eV, the lowest energy that is looked at, so no onset is given. A clear window, in which it stays under 1 just above the plasmon, is looked for only where the plasmon lies under 5 eV.", "At 633 nm, depending on the polarisation, the reflectance runs from 28 to 31%, a contrast of 3 points.", "Between 0.5 and 5 eV, a small sphere of it in water absorbs with its most prominent peak at 1.12 eV, where its cross-section for each volume is 25 μm² per μm³ and ε is −3.3 + 4.4i for the polarisation that absorbs most. By 5 eV that cross-section has risen further, to 50. The sphere's plasmon needs ε₁ near −3.5 and a small ε₂.", "From 5.55 eV to 6.16 eV, ε₁ is negative for one polarisation and positive for another. But to count as hyperbolic it has to be larger in size than ε₂ in both, and no such range is 0.05 eV wide. Within that stretch it comes nearest at 6.03 eV, where ε is −1.1 + 8.0i along b and 1.2 + 8.7i nearly perpendicular to the bc plane."]}, "run_times": {"this_property": ["r²SCAN+rVV10 single point with independent-particle optics (8 atoms, 250 k-points, 137 bands, k·p interpolation between the k-points): 44 s on 16 vCPUs (AMD EPYC)."]}}